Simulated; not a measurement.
{"title": "On AlN(0001), with three F for every four top Al atoms, one Al atom takes 1 OCH₃ in exchange for the surface's halide", "sort": "ligand exchange", "process": "A model of a step in thermal atomic layer etching. Materials and reagents are varied systematically, so this pair needn't be a known or workable etch.", "surface": "AlN(0001), with three F for every four top Al atoms. The reacting atom is one of the top Al atoms, chosen for its bonds to F. It starts with 3 N and 3 F as neighbours, of which no F is terminal.", "notation": "Each energy is that of its equation's right side less the left, so it's negative where energy is released. What isn't in square brackets is a gas.", "series": [{"series": "On fluorides and fluorinated surfaces, a metal atom takes 1 OCH₃ in exchange for the surface's halide", "what_changes": "the surface", "here": "AlN(0001), with three F for every four top Al atoms"}, {"series": "On AlN(0001), with three F for every four top Al atoms, one Al atom takes 1 of an anionic ligand in exchange for the surface's halide", "what_changes": "the ligand", "here": "OCH₃"}, {"series": "On AlN(0001), with three F for every four top Al atoms, one Al atom takes one OCH₃ after another", "what_changes": "their number", "here": 1}], "method": {"slab": "The slab was cut from the bulk crystal, with 4 bilayers, and H on three in four of the back's N atoms, which fills its bands. The lowest 2 bilayers and those H are held. A search with a learned potential then led to a lower form of its top, which DFT confirmed and relaxed. For this record DFT relaxed all but the 76 held atoms of the slab's 152 (Al₆₄N₆₄H₁₂F₁₂), in a periodic cell of 12.42 by 12.42 Å at 120° (1.33 nm²) that is 30 Å high.", "dft": "Plane-wave PAW DFT in our DFT code, with a cutoff of 570 eV (around which the plane waves fade out), a 2×2 mesh of k-points shifted from Γ by 0.5 and 0.5 of a step, Gaussian smearing of 0.02 eV and a dipole correction. Each gas is one molecule in a box, at the same cutoff. Structures were converged on r²SCAN+rVV10's own forces, to 0.03 eV/Å unless a doubt says otherwise, by our optimiser, in which a learned potential only chooses the next point. Each energy is then a single point with a search for lower electronic states, magnetic ones included. The values in HSE06-D3(BJ), rev-vdW-DF2, RPBE and ωB97M-V are such single points on r²SCAN+rVV10's structures, and not those methods' own minima or saddles. RPBE has no dispersion term, so can put a state that dispersion binds, as it does a large adsorbed molecule, far too high.", "search": "Each changed surface was searched with the potential PET-MAD-S 1.6, learned from r²SCAN without spin, with D3(BJ) added, in 144 relaxations from random starts, short hot dynamics, ligands placed anew and hops of anions. Only forms in which every ligand is whole and bonded to the reacting atom, and no other metal atom has moved by over 1.6 Å, were counted. Molecules' shapes and spins were searched with the learned potential OrbMol-v2. DFT relaxed the lowest one or few of each, and its own lowest is given. A lower form may exist."}, "known_errors": ["This sort missed our check against the temperatures at which chlorosilanes and TiCl₄ begin to etch fluoride powders, which tests only an order. Over 17 cases, the energy of an atom's whole removal from one flat face in r²SCAN+rVV10 put 28 of 38 like pairs (74%) in the measured order, where the mark was 75% and chance gives 50%. Those cases rest on seven slabs, and no other ligand or sort of surface was tested.", "A search with twice the effort and another seed led DFT to a form of one of the changed surfaces over 0.1 eV lower in 11 of 46 repeated cases (by up to 1.33 eV). Those repeats were made without any deeper search. On halides, slabs with 1.5 to 2.1 times the atoms changed 12 cases' energies by 0.076 eV on average (2.1% of their mean size), and by at most 0.22. VASP, on the same structures and where it found the same total moments, changed 26 cases' energies by 0.035 eV on average (1.3% of their mean size), and by at most 0.18. A finer k-mesh changed 24 cases' energies by 0.007 eV on average (0.2% of their mean size), and by at most 0.08.", "With two or more ligands on the atom, one search alone can miss a far lower form. ", "Molecules and crystals passed our check of the changes between like cases, against measured or tabulated enthalpies, which include the vibrations that these energies lack. r²SCAN+rVV10's mean errors, with their shares of the enthalpies' mean size, were 0.17 eV (5%) for 19 sublimations of halides, 0.10 eV (9%) for 13 gaseous dimers and adducts, 0.31 eV (33%) for 9 gas reactions that each exchange two to four F for Cl (half of it from InF₃ alone) and 0.33 eV (35%) for 4 reactions that form gaseous acetylacetonates. In the first two groups its values mostly lie above the enthalpies. On r²SCAN+rVV10's structures the four shares were 4, 8, 50 and 52% in HSE06-D3(BJ); 11, 10, 39 and 46% in rev-vdW-DF2; 43, 42, 41 and 53% in RPBE; 4, 5, 35 and 24% in ωB97M-V.", "Energies are electronic ones, extrapolated to no smearing, with no zero-point, thermal or entropy terms and no spin–orbit coupling. They hold for this slab and coverage, and the slab's size wasn't varied for this case.", "These are differences between minima. No barrier was calculated, nor any decomposition of the ligands, and each gas is the one written molecule, though some would condense or form larger ones."], "doubts": ["Some of these results are doubtful; see the notes after them."], "values": [{"quantity": "energy to take up the last ligand from its acid", "definition": "[the starting surface] + CH₃OH → [the surface with 1 OCH₃ on its Al atom and 1 F fewer] + HF", "eV": {"r²SCAN+rVV10": -0.2, "HSE06-D3(BJ)": -0.39, "rev-vdW-DF2": -0.16, "RPBE": -0.03, "ωB97M-V": -0.11}, "agreement": "The 4 methods with dispersion agree on the sign, and span 0.28 eV, or 140% of r²SCAN+rVV10's value."}, {"quantity": "energy to take up the last ligand from another reagent", "definition": "[the starting surface] + Si(CH₃)₃(OCH₃) → [the surface with 1 OCH₃ on its Al atom and 1 F fewer] + SiF(CH₃)₃", "eV": {"r²SCAN+rVV10": -0.75, "HSE06-D3(BJ)": -0.9, "rev-vdW-DF2": -0.66, "RPBE": -0.64, "ωB97M-V": -0.63}, "agreement": "The 4 methods with dispersion agree on the sign, and span 0.27 eV, or 36% of r²SCAN+rVV10's value. RPBE, without dispersion, has the same sign as r²SCAN+rVV10."}], "notes": ["With 1 OCH₃, 6 of the surface's own F have gone to new sites, and that state's energy includes this, on which the methods can differ much."], "states": {"about": "All of these are r²SCAN+rVV10's, unless a key names another method. An atom's number is its place in the cell, and a bonded neighbour is any atom within about 1.3 times the sum of the covalent radii. A slab's gap and edges are those of the whole thin slab at its k-points, surface states and underside included, so they aren't the material's own. Those points omit Γ, so they can overstate even the slab's gap, and serve only to compare states. The dipole is the whole cell's, and is positive where its positive end is on top. Numbers differ from state to state. Positions are those of the reacting atom, its ligands and their bonded neighbours, or of the atoms around a vacancy, with the vacuum along +z.", "each": [{"state": "the starting surface", "formula": "Al₆₄N₆₄H₁₂F₁₂", "bonded_neighbours_Å": {"Al123": "N107 1.96, N109 1.96, N102 1.96, F149 2.02, F147 2.03, F141 2.03"}, "bonds_that_tie_it_to_the_surface_Å": {"Al123": [1.96, 1.96, 1.96, 2.02, 2.03, 2.03]}, "bader_charges_e": {"Al123": 2.57}, "gap_eV": {"r²SCAN+rVV10": 3.6, "HSE06-D3(BJ)": 4.09}, "band_edges_from_the_vacuum_eV": {"r²SCAN+rVV10": {"highest_filled": -8.65, "lowest_empty": -5.05}, "HSE06-D3(BJ)": {"highest_filled": -9.32, "lowest_empty": -5.23}}, "dipole_e_Å": -3.21, "positions_Å": "N102 6.21 7.08 14.36; N107 3.17 7.21 14.36; N109 4.58 4.52 14.36; Al123 4.66 6.27 15.23; F141 3.05 5.74 16.34; F147 5.00 7.93 16.34; F149 5.92 5.15 16.34"}, {"state": "the surface with 1 OCH₃ on its Al atom and 1 F fewer", "formula": "Al₆₄CH₁₅N₆₄OF₁₁", "other_starts_relaxed_by_dft_lie_higher_by_eV": [0.1, 0.13, 0.13], "bonded_neighbours_Å": {"Al123": "N109 1.86, N107 1.87, N102 1.91, O152 2.07"}, "bonds_that_tie_it_to_the_surface_Å": {"Al123": [1.86, 1.87, 1.91]}, "ligands'_bonds_to_metal_atoms_Å": ["OCH₃: O152–Al113 2.06, O152–Al117 2.04, O152–Al123 2.07"], "rise_from_its_starting_place_Å": -0.24, "bader_charges_e": {"Al123": 2.5, "O152": -1.47, "sum over the ligands": -0.85}, "gap_eV": {"r²SCAN+rVV10": 3.6, "HSE06-D3(BJ)": 4.1}, "band_edges_from_the_vacuum_eV": {"r²SCAN+rVV10": {"highest_filled": -9.3, "lowest_empty": -5.69}, "HSE06-D3(BJ)": {"highest_filled": -9.97, "lowest_empty": -5.88}}, "dipole_e_Å": -3.68, "positions_Å": "N102 6.14 7.12 14.52; N107 3.09 7.22 14.36; N109 4.66 4.48 14.33; Al113 3.10 3.73 14.99; Al117 1.66 6.20 15.00; Al123 4.52 6.21 14.99; O152 3.08 5.38 16.22; C153 3.06 5.38 17.70; H154 3.96 4.87 18.04; H155 3.05 6.41 18.03; H156 2.17 4.85 18.02"}, {"state": "CH₃OH", "formula": "CH₄O", "bonded_neighbours_Å": {"H1": "O2 0.96"}, "bader_charges_e": {"H1": 0.56, "O2": -1.11}}, {"state": "HF", "formula": "HF", "bonded_neighbours_Å": {"H1": "F2 0.92"}, "bader_charges_e": {"H1": 0.72, "F2": -0.72}}, {"state": "Si(CH₃)₃(OCH₃)", "formula": "SiC₄H₁₂O", "bonded_neighbours_Å": {"Si1": "O14 1.65, C6 1.86, C10 1.87, C2 1.87"}, "bader_charges_e": {"Si1": 3.05, "C10": -0.73, "O14": -1.42}}, {"state": "SiF(CH₃)₃", "formula": "SiC₃H₉F", "bonded_neighbours_Å": {"Si1": "F2 1.61, C11 1.86, C3 1.86, C7 1.86"}, "bader_charges_e": {"Si1": 3.06, "F2": -0.88, "C11": -0.75}}]}, "notes_on_the_results": {"doubts": ["The slab is undoped, so the field of the crystal's spontaneous polarisation isn't screened by carriers. Its lowest empty level lies at its back, which narrows its gap and can take an adsorbate's electron."]}, "run_times": ["r²SCAN+rVV10 relaxation in our DFT code, with the learned potential PET-MAD choosing the steps, 5 runs (152 to 156 atoms): 116 to 201 s each on 16 vCPUs (AMD EPYC, Intel Xeon).", "r²SCAN+rVV10 single point in our DFT code, with a search for lower electronic states, 5 runs (152 to 156 atoms): 144 to 413 s each on 16 vCPUs (AMD EPYC, Intel Xeon, Intel Xeon 6975P-C).", "search for low forms with the learned potential PET-MAD and D3(BJ), 2 runs (152 to 156 atoms): 1,538 to 3,574 s each on 16 vCPUs (Intel Xeon).", "rev-vdW-DF2 single point in our DFT code, with a search for lower electronic states, 2 runs (152 to 156 atoms): 119 to 305 s each on 16 vCPUs (AMD EPYC, Intel Xeon).", "RPBE single point in our DFT code, with a search for lower electronic states, 2 runs (152 to 156 atoms): 101 to 114 s each on 16 vCPUs (AMD EPYC).", "HSE06-D3(BJ) single point in our DFT code, with a search for lower electronic states (152 atoms): 786 s on 16 vCPUs (AMD EPYC).", "ωB97M-V single point in our DFT code, with a search for lower electronic states (152 atoms): 5,184 s on 16 vCPUs (Intel Xeon).", "HSE06-D3(BJ) single point in our DFT code, with a search for lower electronic states (156 atoms): 25 s on one H100.", "ωB97M-V single point in our DFT code, with a search for lower electronic states (156 atoms): 73 s on one H100.", "search for a molecule's low forms with the learned potential OrbMol-v2, 4 runs (2 to 18 atoms): 9 to 34 s each on 8 vCPUs (AMD EPYC, Intel Xeon).", "r²SCAN+rVV10 relaxation of a molecule in our DFT code, with the learned potential OrbMol-v2 choosing the steps, 4 runs (2 to 18 atoms): 12 to 24 s each on 16 vCPUs (AMD EPYC).", "r²SCAN+rVV10 single point of a molecule in our DFT code, with a search for lower electronic states, 4 runs (2 to 18 atoms): 32 to 57 s each on 8 vCPUs (AMD EPYC).", "rev-vdW-DF2 single point of a molecule in our DFT code, with a search for lower electronic states, 4 runs (2 to 18 atoms): 18 to 36 s each on 8 vCPUs (AMD EPYC).", "RPBE single point of a molecule in our DFT code, with a search for lower electronic states, 4 runs (2 to 18 atoms): 9 to 18 s each on 8 vCPUs (AMD EPYC).", "HSE06-D3(BJ) single point of a molecule in our DFT code, with a search for lower electronic states, 3 runs (2 to 14 atoms): 19 to 38 s each on 8 vCPUs (AMD EPYC).", "ωB97M-V single point of a molecule in our DFT code, with a search for lower electronic states, 2 runs (2 to 6 atoms): 66 to 80 s each on 8 vCPUs (AMD EPYC).", "HSE06-D3(BJ) single point of a molecule in our DFT code, with a search for lower electronic states (18 atoms): 10 s on one H200.", "ωB97M-V single point of a molecule in our DFT code, with a search for lower electronic states, 2 runs (14 to 18 atoms): 18 to 20 s each on one H200.", "a run of our DFT code that needed more memory (14 atoms): 55 s on 8 vCPUs (AMD EPYC)."]}